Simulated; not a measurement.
{"formula": "Rb2MgPu2S6", "space_group": "C2/m", "property": "effective masses", "method": {"name": "r²SCAN+rVV10 without spin–orbit coupling or phonons, as the bare bands' conductivity masses, averaged over each edge's carriers at 300 K", "program": "The DFT code and BoltzTraP2 26.3.1"}, "notes": ["A carrier's mass is the harmonic mean over directions.", "The distance to the next band is the least at one k-point, among the states within 0.1 eV of the edge.", "A density-of-states mass is that of one band with both spins which would hold as many carriers.", "The moments are held in their order, which a real crystal may have lost at 300 K. Another order, even of nearly the same energy, can halve or double a heavy mass.", "Values are capped at 50 mₑ. A heavier mass is only rough, and the interpolation's noise can make it far too light.", "In reality an actinide's 5f bands are much changed by spin–orbit coupling and by correlation, which are left out, so the figures for any edge that is made of them are only a rough guide.", "Coordinates of k are in the reciprocal axes of the conventional cell.", "The remaining notes are on the crystal's structure and ground state.", "A partly filled 5f shell has several states in r²SCAN, and a calculation can end in one that is up to 0.1 eV per atom above the lowest, with another gap and another ranking of the magnetic orders.", "r²SCAN puts the filled 5f levels of plutonium too high and the empty ones too low, so the real gap may be much wider than r²SCAN's.", "With spin–orbit coupling a gap in r²SCAN+rVV10 is usually too narrow, so it needn't be nearer the real one than the gap without.", "r²SCAN+rVV10 can choose the wrong magnetic order, or give one to a crystal that really has none."], "caution": "Some of these results are doubtful; see the notes after them.", "values": {"electron_mass_mₑ": 14, "electron_masses_by_direction_mₑ": {"along b": 7.7, "along a": 11, "normal to the ab plane": "over 50"}, "electron_density_of_states_mass_mₑ": 15, "effective_density_of_conduction_states_at_300_K_per_cm3": 1.4e+21, "conduction_bottom_at": "zone-boundary point k = (0, 0, 0.5)", "distance_to_the_next_conduction_band_of_its_spin_eV": 0.0, "distance_to_the_conduction_bottom_of_the_other_spin_eV": 1.24, "hole_mass_mₑ": 3.3, "hole_masses_by_direction_mₑ": {"at 4° from a": 1.7, "along b": 4.2, "at 4° from the normal to the ab plane": 16}, "hole_density_of_states_mass_mₑ": 2.4, "effective_density_of_valence_states_at_300_K_per_cm3": 9.3e+19, "valence_top_at": "Γ", "distance_to_the_next_valence_band_of_its_spin_eV": 0.24, "distance_to_the_valence_top_of_the_other_spin_eV": 0.83}, "structure": {"cell": {"a": 6.894, "b": 11.7, "c": 8.023, "beta": 105.61}, "sites": [["Rb", "4g", 0, 0.1655, 0], ["Mg", "2c", 0, 0, 0.5], ["Pu", "4h", 0, 0.3338, 0.5], ["S", "4i", 0.2658, 0, 0.3153], ["S", "8j", 0.2272, 0.1671, 0.685]], "relaxed_in": "r²SCAN+rVV10", "starting_structure": "a calculated one from the Alexandria database"}, "ground_state": {"method": "r²SCAN+rVV10", "program": "dft", "energy_above_hull_meV_per_atom": 43, "magnetic_order": "ferromagnetic", "kind_of_order_is_decided_in_this_method": false}, "notes_on_the_results": {"notes": ["The conduction band comes within 0.02 eV of its bottom at Γ too.", "Electrons, whose edge lies at the zone-boundary point k = (0, 0, 0.5): 7.66 mₑ along b, 11.4 along a and 360 normal to the ab plane, with a harmonic mean of 13.6. Their band comes within 0.02 eV of that edge at Γ, where the gap counts as direct. Their density-of-states mass, that of one band with both spins which would hold as many carriers as all their valleys do, is 14.5 mₑ. At the edge's own wavevector, the next band of its spin lies 0.01 eV higher. Among the states within 0.1 eV of the edge, that vertical distance falls to zero. The other spin's edge lies about 1.24 eV higher.", "HSE06 puts a band edge in another valley, so the masses may differ from these.", "The gap of these bands, 0.61 eV, is well under HSE06's, 1.80, so their edges may be other states than the real ones, or have other shapes.", "The remaining notes are on the crystal's structure and ground state.", "The ground state's moments on plutonium are the spins alone, without the orbital moments that spin–orbit coupling brings. The real moments on plutonium, and their order, may be quite different, or they may vanish.", "The magnetic order is undecided, since the lowest states are too close to rank with confidence."], "on_the_method": {"known_error": "We have no test on magnets or on bands as narrow as its electrons' and holes', whose masses depend strongly on the functional, and whose real carriers often hop as small polarons."}}, "run_times": {"this_property": ["r²SCAN+rVV10 single point with band energies, 5 runs (11 atoms, 144 k-points, spin-polarised): from 88 s (bands at 55 k-points) to 2.2 min (bands at 288 k-points) on 16 vCPUs (Intel Xeon), summing to 9.4 min.", "BoltzTraP2, band interpolation and Boltzmann transport (11 atoms, 7 bands, 581 irreducible k-points): 6 s on 4 vCPUs (AMD EPYC).", "Together these used 2.5 vCPU-hours."]}}